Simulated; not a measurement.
{"formula": "NaB15", "space_group": "Imma", "property": "relaxed structure and ground state", "method": {"name": "vdW-DF2", "program": "VASP 6.6.1", "in_general": "The crystal is relaxed with density functional theory in VASP, a plane-wave PAW code, using vdW-DF2, a nonlocal van der Waals functional, with spin. DFT starts from a learned potential's guess (PET-MAD or PET-OMat) where that lies near the starting structure, and from the starting structure too where the guess goes far. A few collinear magnetic orders are tried wherever a moment survives, and the relaxation keeps the starting symmetry unless such an order lowers it. All this is at 0 K, for perfectly ordered crystals, without zero-point energy, spin–orbit coupling or a Hubbard U. VASP gives the energies, forces and stresses, and our own optimiser moves the atoms and the cell, with the stress corrected for the finite cutoff."}, "values": {"volume_Å3_per_atom": 8.07, "density_g_per_cm3": 2.38, "formation_energy_eV_per_atom": -0.108, "band_gap_eV": 0.07, "least_direct_gap_eV": 0.07, "magnetic_order": "none"}, "structure": {"cell": {"a": 5.871, "b": 10.301, "c": 8.545}, "sites": [["Na", "4e", 0, 0.25, 0.1656], ["B", "4e", 0, 0.25, 0.7608], ["B", "8h", 0, 0.1056, 0.6475], ["B", "8h", 0, 0.1454, 0.9021], ["B", "8h", 0, 0.1646, 0.4493], ["B", "16j", 0.1606, 0.0447, 0.3341], ["B", "16j", 0.247, 0.0822, 0.5336]], "relaxed_in": "vdW-DF2", "starting_structure": "a calculated one from the Materials Project", "before_relaxation": {"space_group": "Imma", "cell": {"a": 5.837, "b": 10.263, "c": 8.427}, "sites": [["Na", "4e", 0, 0.25, 0.1617], ["B", "4e", 0, 0.25, 0.7557], ["B", "8h", 0, 0.1026, 0.6514], ["B", "8h", 0, 0.1452, 0.8965], ["B", "8h", 0, 0.1648, 0.4522], ["B", "16j", 0.1605, 0.0471, 0.3343], ["B", "16j", 0.2473, 0.0815, 0.5357]]}}, "notes_on_the_results": {"notes": ["Relaxed NaB₁₅: space group Imma, 32 atoms in the primitive cell, 8.07 Å³ per atom, 2.38 g/cm³", "Neighbours: Na has 16 B at 2.50 to 2.91 Å [4 more B at 3.22 Å]. B1 has 4 B (2 at 1.62 and 2 at 1.77 Å). B2 has 6 B at 1.76 to 1.82 Å. B3 has 3 B (1 at 1.62 and 2 at 1.71 Å) and 1 Na at 2.50 Å. B4 has 6 B at 1.76 to 1.84 Å and 1 Na at 2.58 Å. B5 has 6 B at 1.78 to 1.89 Å and 2 Na at 2.73 and 2.91 Å. B6 has 6 B at 1.71 to 1.83 Å and 1 Na at 2.84 Å. The shortest Na–Na distance is 3.27 Å.", "Formation energy: −0.108 eV per atom, from bcc Na (space group Im-3m) and α-rhombohedral B (space group R-3m).", "Magnetism: no moments survive from a start with parallel spins.", "Band gap (vdW-DF2): 0.07 eV, direct, at the zone-boundary point k = (0, 1, 0). Here k is in the reciprocal axes of the conventional cell."]}, "run_times": {"this_calculation": ["The learned potential PET-MAD, first guess at the structure, which DFT may not use (32 atoms): 14 s on 4 vCPUs (Intel Xeon).", "VASP, vdW-DF2 single point, 2 runs (32 atoms): 42 s (3×3×3 k-mesh, spin-polarised, light settings) and 71 s (75 k-points) on 32 vCPUs (Intel Xeon).", "The learned potential PET-OMat, finite-difference Hessian to precondition DFT's relaxation (32 atoms): 12 s on 4 vCPUs (AMD EPYC).", "VASP, vdW-DF2 relaxation (32 atoms, 45 k-points, 6 steps): 2.8 min on 32 vCPUs (AMD EPYC).", "VASP, vdW-DF2 single point with band energies (32 atoms, 75 k-points, bands at 127 k-points): 2.5 min on 32 vCPUs (AMD EPYC).", "Together these used 3.9 vCPU-hours."]}}